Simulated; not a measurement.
{"formula": "LaPS", "space_group": "Pnma", "property": "point defect", "of": {"defect": "Br on S's site", "site": ["S", "4c", 0.0144, 0.25, 0.311]}, "method": {"name": "r²SCAN supercell at one k-point, searched from several starting structures in PBEsol, corrected for its size, and set against HSE06's band edges", "program": "VASP 6.6.1, with our DFT code for the band edges and the permittivity, and pydefect 0.10.1 for the correction", "known_error": "Twenty donors' levels were 0.15 eV from measured ones on average, but the seven deeper than 0.1 eV were 0.4 off and the worst 1.4; formation energies were 0.5 eV off for Schottky and Frenkel pairs, nearly all in halides, and a like calculation of neutral oxygen vacancies was 0.8 eV off."}, "notes": ["Charges from +1 to −1 were calculated, in a supercell of 96 atoms whose images lie 11.5 Å apart. There, at one mean-value k-point, away from Γ, VASP relaxed eleven defect structures with PBEsol, and then, with r²SCAN, the best at each charge that the defect held. A relaxation stops, often at its first step in the second functional, once it is predicted to gain under 4 meV more in the first or 8 meV in the second, and that gain is counted. One that runs out of steps may have up to 50 meV left. The size correction (after Kumagai and Oba) uses a static permittivity of 16.2 to 17.2 by axis. Of two sites it is on the one that is lowest at a charge of +1, by 0.21 eV in PBEsol. Its other charges were started only there, and on another site its levels may differ.", "Aligned by the mean electrostatic potential, HSE06's valence-band top lies 0.26 eV below r²SCAN's, and its conduction-band bottom 0.01 eV below r²SCAN's, whose gap is 0.49 eV with the supercell's settings. Unless it is said below, a deep level stays put while those edges move, so its depth changes by that edge's shift.", "Only the nearest neighbours are listed, so longer bonds may be left out."], "caution": "Some of these results are doubtful; see the notes after them.", "structure": {"cell": {"a": 5.737, "b": 5.636, "c": 17.342}, "sites": [["La", "4c", 0.0163, 0.25, 0.1374], ["La", "4c", 0.483, 0.25, 0.8504], ["P", "8d", 0.1879, 0.0497, 0.503], ["S", "4c", 0.0144, 0.25, 0.311], ["S", "4c", 0.4876, 0.25, 0.6801]], "relaxed_in": "r²SCAN", "starting_structure": "a calculated one from the Materials Project"}, "values": {"host_band_gap_eV": 0.74, "stable_charges": [1, 0], "further_charges_may_be_stable": true, "transition_levels": [{"charges": "+1/0", "above_valence_band_eV": null, "below_conduction_band_eV": null}], "formation_energy_with_fermi_level_at_valence_band_top_eV": {"+1": -0.57, "0": null}, "formation_energy_with_fermi_level_in_mid_gap_eV": -0.2, "growth_for_these_energies": {"favours_the_defect": "most", "chemical_potentials_from_elements_at_0_K_eV": {"Br": -1.92, "S": -2.06}, "in_equilibrium_with": ["solid LaBr₃ from the Materials Project", "solid LaP from the Materials Project", "solid LaP₂ from the Materials Project"]}}, "ground_state": {"method": "r²SCAN", "program": "our DFT code", "energy_above_hull_meV_per_atom": 0, "magnetic_order": "none"}, "notes_on_the_results": {"notes": ["The level (+1/0) isn't settled: at a charge of 0, not every starting structure settled in the search for a distortion that traps its electron. It isn't known whether the defect can turn negative.", "At a charge of +1, it has 5 La at 3.02 to 3.18 Å and 4 S at 3.50 to 3.55 Å, where S had 5 La at 2.90 to 3.02 Å and 4 S at 3.56 to 3.62 Å.", "Much of the conduction-band bottom lies on La, whose 4f levels r²SCAN misplaces, so the defect's levels are less sure than usual. At a charge of −1 the extra electrons spread widely from each of the search's usual starting structures that settled in PBEsol, whose conduction band lies too low. So four distorted starting structures were relaxed again at a k-point where that band lies 0.52 eV higher. None gave a settled structure with those electrons localised in the gap. A DX centre isn't ruled out.", "These further numbers aren't settled. With a calculated band mass of 0.36 free-electron masses, a hydrogen-like model would bind the electron at a charge of 0 by roughly 0.017 eV.", "These numbers aren't settled, and are only for information. With the Fermi level at the valence-band top, the formation energy came out at 0.15 eV or less at a charge of 0. A bound isn't a run's energy, but that of the next charge with a weakly bound carrier added.", "Br₂ is taken as no richer than at 1000 K and 1 bar, and all else is at 0 K. With the Fermi level less than 0.57 eV above the valence-band top its energy is below zero, so it would form until it had pushed the Fermi level back.", "The remaining notes are on the crystal's structure and ground state.", "Learned potentials relaxed some other structures of this formula and put them higher, and DFT didn't calculate them, so one may still be lower.", "In r²SCAN, a gap as narrow as this crystal's is often half the real one, or less."]}, "run_times": {"this_property": ["Our DFT code, r²SCAN single point (24 atoms, 18 k-points): 19 s on 4 vCPUs (AMD EPYC).", "Our DFT code, HSE06 single point with band energies (24 atoms, 18 k-points, bands at 5 k-points): 3.4 min on 32 vCPUs (AMD EPYC).", "Our DFT code, r²SCAN single point with band energies (24 atoms, 36 k-points, bands at 4 k-points): 34 s on 4 vCPUs (AMD EPYC).", "Our DFT code, r²SCAN DFPT Γ-point phonons, permittivity and Born charges with their ground state (24 atoms, 50 k-points, further k-points of its own for the field's response): 3.5 min on 16 vCPUs (AMD EPYC).", "pydefect, finite-size charge corrections, 20 runs: 2 to 5 s each on 4 vCPUs, summing to 63 s.", "Its runs, timed or not, include those on the perfect crystal, and any on an element, but not those behind its hull of competing phases."]}}